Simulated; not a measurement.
{"film": "amorphous In–Ga oxide (In:Ga = 1:5)", "defect": "an added water molecule", "method": "Plane-wave PAW DFT in our DFT code, at the one k-point (¼, ¼, ¼) and at the film's own fixed lattice. r²SCAN found the structures, with the middle of a smooth cutoff at 330 eV in the searches and then at 540 eV. HSE06, DD-PBE0 and HISS are single points at those structures, at 510 eV. DD-PBE0 has 1/ε∞ = 0.298 of exact exchange, by the film's calculated ε∞, and HISS is a double range-separated hybrid. An even number of electrons was relaxed without spin, and then tested for a lower magnetic state in r²SCAN, but not in the hybrids. \"HSE06, relaxed\" is no single point, but has each structure converged again in HSE06. At each charge DFT relaxed starting structures about the site. Where a first round of those gave a form of the wanted sort, with an even number of electrons, a learned potential proposed more. The lowest form of that sort was taken, which needn't be the lowest in the cell. Where hops were searched, it then settled, step by step, into any lower minimum that it reaches with its charge kept, either over less than 0.2 eV or, if that minimum is no hop away, by a way no higher than its lowest hop. The film wasn't annealed about it. Only the neutral molecule was searched, whole or split into two hydroxyls. For those, each H in turn was also tried on every O within 6 Å of the chosen one, so they needn't be neighbours. The first starts lay within about 3.5 Å of the chosen O, and were followed wherever they relaxed to. No dispersion correction was added, which would lower a molecule's energy in the film. Its turning and rattling are treated as harmonic vibrations, which is crude in a wide void. A formation energy counts from the free molecule at rest. A site that has no such form, as one that traps nothing, has no value. Two sites that lead to one form count once. Each quantity is over the sites that have it in all the methods shown, if there are at least four, and a method that lacks over a fifth of its sites isn't shown. Any groups are by the metals about the defect's anion, or for a level or a filling about the O that was taken out.", "film's_making": "The film is modelled by 8 cubic, periodic and stoichiometric cells of 180 atoms, with no surface and no hydrogen of their own. A learned potential cooled each from a melt, at 10 K/ps from 1,900 to 700 K, at no pressure. r²SCAN relaxed the cells to zero pressure, though a cube keeps a shear stress of about 1 GPa, and aged them: it put a vacancy (neutral, and +2) or a proton at each O, or a hydride beside each metal atom, relaxed, undid that and relaxed again, and kept any form that was over 0.04 eV lower with no O–O or metal–metal bond. A wider search can still find lower ones. A sputtered or ALD film isn't made so, and its structure may differ.", "known_errors": {"levels": "At 30 sites of ten such defects in three compositions, r²SCAN's search was repeated with up to twice the starts and other random shakes. Of their 55 forms, 51 kept their energy within 0.05 eV. The other four differed by 0.3 to 0.5 eV (20 to 35% of r²SCAN's mean gap), two each way, so a search can miss a lower form. In cells four times as large, relaxed again in r²SCAN at the lower cutoff and with no new search, 55 formation energies moved by 0.13 eV, and 39 levels by 0.12 (root mean squares; both about 9% of that gap). Those of charged added O, of two holes and of two trapped electrons moved by up to 0.5. At the same structures, 16 r²SCAN levels differed in VASP by 0.04 eV, and 47 formation energies by 0.08 (root mean squares; 3 and 6% of that gap)."}, "lab_check": {"levels": "No energy or level of this defect in an amorphous film was compared with a measurement, so those and their trends with composition are unchecked. In crystals, the enthalpies of making Zn(OH)₂, GaOOH and In(OH)₃ from their metals' oxides and water vapour were compared with measured ones, at 298 K and with r²SCAN's harmonic modes. HSE06's were 20% off (0.14 eV for each H₂O; a root mean square), within our bar of 0.2 eV, DD-PBE0's 19%, HISS's 18% and r²SCAN's 6%. HSE06's changes between metals were off by 97% of the measured changes (0.2 eV), which misses our bar of 50%, mostly as it binds GaOOH's water too weakly. The other hybrids' were about as far off, and r²SCAN's by 25%."}, "density_g/cm³": 5.5, "sites": "8 in 8 cells, each an O that was chosen beside its cell's widest void", "mean_gap_eV": {"r²SCAN": 2.0, "HSE06": 3.12, "DD-PBE0": 4.31, "HISS": 4.13, "HSE06, relaxed": 3.16}, "the formation energy at charge 0, as two hydroxyls, in eV": {"sites": 8, "mean": {"r²SCAN": -1.04, "HSE06": -0.69, "DD-PBE0": -0.73, "HISS": -0.78, "HSE06, relaxed": -0.69}, "standard_deviation": {"r²SCAN": 0.29, "HSE06": 0.29, "DD-PBE0": 0.29, "HISS": 0.3, "HSE06, relaxed": 0.29}, "least": {"r²SCAN": -1.51, "HSE06": -1.15, "DD-PBE0": -1.21, "HISS": -1.3, "HSE06, relaxed": -1.14}, "most": {"r²SCAN": -0.67, "HSE06": -0.3, "DD-PBE0": -0.34, "HISS": -0.37, "HSE06, relaxed": -0.29}}, "the formation energy at charge 0, as a whole molecule, in eV": {"sites": 8, "mean": {"r²SCAN": -0.63, "HSE06": -0.31, "DD-PBE0": -0.35, "HISS": -0.4, "HSE06, relaxed": -0.31}, "standard_deviation": {"r²SCAN": 0.23, "HSE06": 0.22, "DD-PBE0": 0.22, "HISS": 0.23, "HSE06, relaxed": 0.22}, "least": {"r²SCAN": -1.03, "HSE06": -0.66, "DD-PBE0": -0.66, "HISS": -0.71, "HSE06, relaxed": -0.65}, "most": {"r²SCAN": -0.3, "HSE06": 0.03, "DD-PBE0": 0.01, "HISS": -0.04, "HSE06, relaxed": 0.03}}, "the energy of the lowest two hydroxyls over the lowest whole molecule's, in eV": {"sites": 8, "mean": {"r²SCAN": -0.41, "HSE06": -0.38, "DD-PBE0": -0.38, "HISS": -0.38, "HSE06, relaxed": -0.37}, "standard_deviation": {"r²SCAN": 0.26, "HSE06": 0.26, "DD-PBE0": 0.26, "HISS": 0.26, "HSE06, relaxed": 0.26}, "least": {"r²SCAN": -0.91, "HSE06": -0.88, "DD-PBE0": -0.88, "HISS": -0.91, "HSE06, relaxed": -0.87}, "most": {"r²SCAN": -0.14, "HSE06": -0.1, "DD-PBE0": -0.1, "HISS": -0.1, "HSE06, relaxed": -0.11}}}